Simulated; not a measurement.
{"formula": "CuAmF6", "space_group": "Fm-3m", "property": "band gap", "method": {"name": "HSE06, without phonons or spin–orbit coupling", "program": "our DFT code", "known_error": "We have no test on such magnets, and in our tests on four magnetic dioxides of actinides HSE06 missed the measured gap by 0.3 eV on average."}, "notes": ["With americium this gap may depend on the code: in our one test, of its diiodide, VASP's was 0.4 eV narrower than our DFT code's.", "HSE06's band edges were sought on its k-mesh, at points where the ground state's bands lie at or near their edges, and where its own levels pointed to a narrower gap. So a place that symmetry doesn't fix is usually taken from those bands, and is only rough.", "HSE06 can hold up moments and open a false gap in a compound of more than divalent copper that is really a metal.", "Spin–orbit coupling, which is left out, splits a partly filled f shell, and may change this gap markedly.", "Coordinates of k are in the reciprocal axes of the conventional cell.", "The remaining notes are on the crystal's structure and ground state.", "Nearly all the compounds of Am from which the hull is built are copies of like elements' compounds, so a missing competing phase is likelier than usual.", "A partly filled 5f shell has several states in r²SCAN, and a calculation can end in one that is up to 0.1 eV per atom above the lowest, with another gap and another ranking of the magnetic orders. In our tests against measurement, r²SCAN bound trivalent americium too weakly, by about 0.8 eV for each Am atom, and tetravalent by 0.4. So it can make americium divalent where it really isn't.", "The ground state's moments on americium are the spins alone, without the orbital moments that spin–orbit coupling brings. In trivalent americium, the usual kind, the orbital moment cancels the spin, so americium may really have no moment.", "r²SCAN puts the filled 5f levels of americium too high and the empty ones too low, so the real gap may be much wider than r²SCAN's, as it was by 1.5 to 2 eV in our tests of three dioxides.", "r²SCAN can choose the wrong magnetic order, or give one to a crystal that really has none."], "caution": "The crystal's structure or ground state is in some doubt; see the notes after the results.", "values": {"band_gap_eV": 2.42, "gap_type": "direct", "valence_top_at": "near k = (0.51, 0.51, 0)", "conduction_bottom_at": "near k = (0.51, 0.51, 0)", "least_direct_gap_eV": 2.42, "band_gap_with_spin_orbit_eV": null}, "structure": {"cell": {"a": 8.276}, "sites": [["Cu", "4a", 0, 0, 0], ["Am", "4b", 0.5, 0.5, 0.5], ["F", "24e", 0.2385, 0, 0]], "relaxed_in": "r²SCAN", "starting_structure": "a guess, made by putting other elements into another crystal's structure, with its cell estimated from like compounds, by learned potentials and a fit to DFT's volumes"}, "ground_state": {"method": "r²SCAN", "program": "our DFT code", "energy_above_hull_meV_per_atom": 17, "band_gap_eV": 0.43, "band_gap_with_spin_orbit_eV": 0.52, "magnetic_order": "ferrimagnetic"}, "notes_on_the_results": {"notes": ["Both edges belong to the majority spin.", "The valence bands are as high at L, to within 0.01 eV.", "HSE06 with spin–orbit coupling isn't set up here for magnets. The change that the coupling makes in r²SCAN would leave a gap of 2.51 eV, but what it does to this partly filled shell there needn't hold in HSE06.", "The remaining notes are on the crystal's structure and ground state.", "Another structure of this formula, one built by analogy with a form of CuPuF₆, in space group R-3, lies 6 meV per atom below the crystal.", "A distortion to a lower symmetry strains the crystal by up to 0.9% and shifts atoms by up to 0.08 Å, which is averaged out in the structure that is given."]}, "run_times": {"this_property": ["Our DFT code, HSE06 single point with band energies, 2 runs (8 atoms, 75 k-points, bands at 6 k-points, spin-polarised): 2.2 to 2.8 min each on 16 vCPUs (Intel Xeon).", "Our DFT code, PBEsol+U single point, 2 runs (8 atoms, 16 k-points, spin-polarised): 7 to 9 s each on 4 vCPUs (Intel Xeon).", "Our DFT code, PBEsol+U search for the lowest filling of the orbitals (8 atoms, 16 k-points, spin-polarised, light settings): 27 s on 4 vCPUs (Intel Xeon).", "Together these used 82 vCPU-minutes."]}}